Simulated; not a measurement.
{"formula": "NaBaBi", "space_group": "P-62m", "property": "Bader charges", "method": {"name": "r²SCAN+rVV10, with Bader's analysis of the density", "program": "our DFT code", "known_error": "In our tests on over 100 crystals, our DFT code's and VASP's mean charges of an element differed by 0.01 e in the median, and by about 0.3 e at most, in perchlorates, where our DFT code's match a calculation with all the electrons."}, "notes": ["Sites are numbered by element in the order of the structure's list, and are given only where an element's atoms differ by 0.05 e or more.", "A Bader charge is not an oxidation state: in a salt it's usually smaller, and in an alloy it also counts how the atoms share the space.", "Our own script averages the atoms' charges, and gives any maximum of the density on a bond between two like atoms of a non-metal or metalloid to those atoms.", "The values leave out spin–orbit coupling.", "The remaining notes are on the crystal's structure and ground state.", "The ground state's two gaps alone don't show whether spin–orbit coupling has inverted the bands.", "Without spin–orbit coupling, the gap in r²SCAN+rVV10 of a compound of Pb, Bi or Po can be far wider than the real one, as it is in PbTe and Bi₂Te₃.", "With spin–orbit coupling a gap in r²SCAN+rVV10 is usually too narrow, unless the bands are inverted, so it needn't be nearer the real one than the gap without."], "structure": {"cell": {"a": 8.6, "c": 5.125}, "sites": [["Na", "3f", 0.2404, 0, 0], ["Ba", "3g", 0.5811, 0, 0.5], ["Bi", "1b", 0, 0, 0.5], ["Bi", "2c", "1/3", "2/3", 0]], "relaxed_in": "r²SCAN+rVV10", "starting_structure": "a measured one from the Crystallography Open Database"}, "values": {"mean_charges_e": {"Na": 0.77, "Ba": 1.23, "Bi": -2.0}, "charges_of_unlike_sites_e": {"Bi1": -2.07, "Bi2": -1.96}, "mean_basin_volumes_Å3": {"Na": 11.5, "Ba": 32.8, "Bi": 65.1}}, "ground_state": {"method": "r²SCAN+rVV10", "program": "our DFT code", "energy_above_hull_meV_per_atom": 0, "magnetic_order": "none"}, "run_times": {"this_property": ["Our DFT code, r²SCAN+rVV10 single point with Bader charges (9 atoms, 200 k-points): 29 s on 4 vCPUs (AMD EPYC)."]}}